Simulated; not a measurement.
{"formula": "Sr3In2Sn3", "space_group": "Cmcm", "property": "relaxed structure and formation energy", "method": {"name": "r²SCAN", "program": "dft", "known_error": "On alloys and other crystals with few anions or none in our tests, it missed measured formation enthalpies by 0.05 eV per atom and volumes by 1.5% on average. Its competing phases and elements may have used any of our builds. Put on one zero, their energies agreed within 0.13 meV per atom in nine of ten, but about one magnetic run in fifty ended in another state."}, "notes": ["A learned potential took the relaxation's first steps, and DFT finished it. No distortion of lower symmetry was looked for, except any that an order of spins or orbitals brings, so the crystal may be unstable against one.", "The values with spin–orbit coupling rest on a further run, with no atom moved. All the others leave it out.", "The hull is built from a list of measured and predicted phases of these elements, in the same method. Most of those were relaxed by a learned potential and then loosely by DFT, which in a few left the potential's cell as it was.", "The states at the Fermi level are averaged over about 0.1 eV.", "A label such as Sr1 counts that element's sites, in the structure's order.", "The formation energy is relative to fcc Sr (ferromagnetic in r²SCAN, unlike the real metal; the moments lower that metal by about 8 meV per Sr atom), tetragonal In and grey Sn.", "Our list of phases has no other structure of this formula, so none was compared.", "r²SCAN puts grey tin, the reference for Sn, about 0.1 eV per atom too far below white tin, the metal (against the real difference in Mehl et al., arXiv:2010.07168). So a metal's formation energy can be about 0.1 eV too high for each Sn atom, as our fit to measured intermetallics also finds, with a wide scatter. That changes its energy above the hull only where elemental Sn is a competing phase."], "structure": {"cell": {"a": 4.883, "b": 12.62, "c": 16.504}, "sites": [["Sr", "4c", 0, 0.1621, 0.25], ["Sr", "8f", 0, 0.4343, 0.1104], ["In", "8f", 0, 0.2599, 0.5985], ["Sn", "4c", 0, 0.8727, 0.25], ["Sn", "8f", 0, 0.1213, 0.0487]], "relaxed_in": "r²SCAN", "before_relaxation": {"source": "a calculated one from the Alexandria database", "space_group": "Cmcm", "cell": {"a": 4.962, "b": 12.501, "c": 16.562}, "sites": [["Sr", "4c", 0, 0.1602, 0.25], ["Sr", "8f", 0, 0.4332, 0.1114], ["In", "8f", 0, 0.2631, 0.599], ["Sn", "4c", 0, 0.8747, 0.25], ["Sn", "8f", 0, 0.1178, 0.047]]}}, "values": {"formation_energy_eV_per_atom": -0.617, "energy_above_hull_meV_per_atom": 56, "cohesive_energy_eV_per_atom": 3.11, "band_gap_eV": 0.0, "states_at_fermi_level_per_eV_per_atom": 0.27, "unenhanced_sommerfeld_coefficient_mJ_per_K2_per_mol_of_atoms": 0.63, "density_g_per_cm3": 5.54, "volume_Å3_per_atom": 31.78, "magnetic_order": "none", "formation_energy_with_spin_orbit_eV_per_atom": -0.62, "band_gap_with_spin_orbit_eV": 0.0, "states_at_fermi_level_with_spin_orbit_per_eV_per_atom": 0.26, "dimensions_of_bonding": 3, "is_polar": false, "nearest_neighbours_Å": {"In–Sn": 2.98, "Sr–Sn": 3.36}, "neighbours": {"Sr1": "5 Sn (2 at 3.36, 2 at 3.61 and 1 at 3.65 Å), 4 In at 3.63 Å and 2 Sr at 4.14 Å", "Sr2": "7 Sn at 3.45 to 4.08 Å, 4 In (2 at 3.46, 1 at 3.86 and 1 at 4.09 Å) and 2 Sr at 4.00 and 4.14 Å", "In": "4 Sn (2 at 2.98, 1 at 2.99 and 1 at 3.01 Å) and 5 Sr (2 at 3.46, 2 at 3.63 and 1 at 3.86 Å)", "Sn1": "2 In at 3.01 Å (112° apart) and 7 Sr (4 at 3.45, 2 at 3.61 and 1 at 3.65 Å)", "Sn2": "3 In (2 at 2.98 and 1 at 2.99 Å), 5 Sr (1 at 3.36, 2 at 3.54 and 2 at 3.65 Å) and 1 Sn at 3.46 Å [1 more Sr at 4.08 Å]"}, "lowest_mixture_of_other_formulas": [{"formula": "SrInSn", "space_group": "P6_3/mmc", "share_of_atoms": 0.75, "formation_energy_eV_per_atom": -0.633, "structure_is_by_analogy": true}, {"formula": "SrSn", "space_group": "Cmcm", "share_of_atoms": 0.25, "formation_energy_eV_per_atom": -0.795, "structure_is_from": "the Materials Project"}], "energy_above_that_mixture_meV_per_atom": 56}, "notes_on_the_results": {"notes": ["No moments survive from a start with parallel spins.", "It has no gap, as the valence and conduction bands overlap, by at least 0.24 eV.", "With spin–orbit coupling it has no gap, as the valence and conduction bands overlap by at least 0.18 eV. Without it there is none, as they overlap by at least 0.24 eV. The two overlaps come from different k-points, so a change in them needn't all be the coupling's."]}, "run_times": {"relaxation_and_ground_state": ["The learned potential PET-MAD, first guess at the structure, which DFT may not use (16 atoms): 16 s on 4 vCPUs (AMD EPYC).", "r²SCAN single point, 2 runs (16 atoms): 35 s (80 k-points, light settings) and 57 s (24 k-points, spin-polarised) on 4 vCPUs (Intel Xeon).", "r²SCAN single point, 2 runs (16 atoms): 9 s (80 k-points, spin-polarised, light settings) and 15 s (160 k-points) on 16 vCPUs.", "r²SCAN relaxation, 2 runs (16 atoms): 17 s (96 k-points, 7 steps) and 19 s (160 k-points, 5 steps) on 16 vCPUs (AMD EPYC).", "r²SCAN single point with band energies, 3 runs (16 atoms, 96 k-points): from 14 s (bands at 42 k-points) to 44 s (bands at 112 k-points) on 16 vCPUs (AMD EPYC), summing to 77 s.", "r²SCAN single point with density of states (16 atoms, 54 k-points, 432-point k-mesh for the density of states): 15 s on 16 vCPUs (AMD EPYC).", "r²SCAN+SOC single point with density of states (16 atoms, 54 k-points, 432-point k-mesh for the density of states): 58 s on 16 vCPUs (AMD EPYC).", "r²SCAN+SOC single point with band energies (16 atoms, 54 k-points, bands at 14 k-points): 43 s on 16 vCPUs (Intel Xeon).", "Together these used 75 vCPU-minutes."]}}